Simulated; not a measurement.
{"formula": "Ca3AgSn12", "space_group": "P4/mmm", "property": "relaxed structure and formation energy", "method": {"name": "r²SCAN", "program": "dft", "known_error": "On alloys and other crystals with few anions or none in our tests, it missed measured formation enthalpies by 0.05 eV per atom and volumes by 1.5% on average. Its competing phases and elements may have used any of our builds. Put on one zero, their energies agreed within 0.13 meV per atom in nine of ten, but about one magnetic run in fifty ended in another state."}, "notes": ["A learned potential took the relaxation's first steps, and DFT finished it. No distortion of lower symmetry was looked for, except any that an order of spins or orbitals brings, so the crystal may be unstable against one.", "The values with spin–orbit coupling rest on a further run, with no atom moved. All the others leave it out.", "The hull is built from a list of measured and predicted phases of these elements, in the same method. Most of those were relaxed by a learned potential and then loosely by DFT, which in a few left the potential's cell as it was.", "In our tests the cohesive energies of 22 transition metals missed by 0.4 eV per atom on average, and a compound carries its elements' errors in proportion.", "The states at the Fermi level are averaged over about 0.1 eV.", "A label such as Ca1 counts that element's sites, in the structure's order.", "The formation energy is relative to fcc Ca, fcc Ag and grey Sn.", "Our list of phases has no other structure of this formula, so none was compared.", "r²SCAN puts grey tin, the reference for Sn, about 0.1 eV per atom too far below white tin, the metal (against the real difference in Mehl et al., arXiv:2010.07168). So a metal's formation energy can be about 0.1 eV too high for each Sn atom, as our fit to measured intermetallics also finds, with a wide scatter. That changes its energy above the hull only where elemental Sn is a competing phase."], "values": {"formation_energy_eV_per_atom": -0.19, "energy_above_hull_meV_per_atom": 122, "cohesive_energy_eV_per_atom": 3.2, "band_gap_eV": 0.0, "states_at_fermi_level_per_eV_per_atom": 0.37, "unenhanced_sommerfeld_coefficient_mJ_per_K2_per_mol_of_atoms": 0.87, "density_g_per_cm3": 6.52, "volume_Å3_per_atom": 26.31, "magnetic_order": "none", "formation_energy_with_spin_orbit_eV_per_atom": -0.187, "band_gap_with_spin_orbit_eV": 0.0, "states_at_fermi_level_with_spin_orbit_per_eV_per_atom": 0.38, "dimensions_of_bonding": 3, "is_polar": false, "nearest_neighbours_Å": {"Ag–Sn": 3.25, "Sn–Sn": 3.25, "Ca–Sn": 3.32}, "neighbours": {"Ca1 and Ca2": "12 Sn at 3.32 to 3.44 Å [cuboctahedron]", "Ag": "12 Sn (8 at 3.25 and 4 at 3.34 Å) [cuboctahedron]", "Sn1, Sn3 and Sn4": "4 Ca at 3.32 to 3.35 Å and 8 Sn at 3.34 to 3.38 Å [cuboctahedron]", "Sn2": "8 Sn at 3.25 Å and 4 Ag at 3.34 Å [cuboctahedron]", "Sn5": "2 Ag at 3.25 Å, 8 Sn (2 at 3.25, 4 at 3.34 and 2 at 3.38 Å) and 2 Ca at 3.44 Å [cuboctahedron]"}, "lowest_mixture_of_other_formulas": [{"formula": "Sn", "share_of_atoms": 0.438}, {"formula": "CaSn2", "space_group": "R-3m", "share_of_atoms": 0.375, "formation_energy_eV_per_atom": -0.548, "structure_is_by_analogy": true}, {"formula": "CaAgSn", "space_group": "P-6m2", "share_of_atoms": 0.188, "formation_energy_eV_per_atom": -0.564, "structure_is_by_analogy": true}], "energy_above_that_mixture_meV_per_atom": 122}, "structure": {"cell": {"a": 4.719, "c": 18.901}, "sites": [["Ca", "1a", 0, 0, 0], ["Ca", "2g", 0, 0, 0.2495], ["Ag", "1b", 0, 0, 0.5], ["Sn", "1c", 0.5, 0.5, 0], ["Sn", "1d", 0.5, 0.5, 0.5], ["Sn", "2h", 0.5, 0.5, 0.254], ["Sn", "4i", 0, 0.5, 0.1258], ["Sn", "4i", 0, 0.5, 0.382]], "relaxed_in": "r²SCAN", "before_relaxation": {"source": "a calculated one from the Alexandria database", "space_group": "P4/mmm", "cell": {"a": 4.721, "c": 19.171}, "sites": [["Ca", "1a", 0, 0, 0], ["Ca", "2g", 0, 0, 0.2481], ["Ag", "1b", 0, 0, 0.5], ["Sn", "1c", 0.5, 0.5, 0], ["Sn", "1d", 0.5, 0.5, 0.5], ["Sn", "2h", 0.5, 0.5, 0.2539], ["Sn", "4i", 0, 0.5, 0.1255], ["Sn", "4i", 0, 0.5, 0.3817]]}}, "notes_on_the_results": {"notes": ["No moments survive from a start with parallel spins."]}, "run_times": {"relaxation_and_ground_state": ["The learned potential PET-MAD, first guess at the structure, which DFT may not use (16 atoms): 16 s on 4 vCPUs (AMD EPYC).", "r²SCAN single point, 3 runs (16 atoms): from 23 s (72 k-points, light settings) to 42 s (72 k-points, spin-polarised, light settings) on 4 vCPUs (Intel Xeon), summing to 92 s.", "r²SCAN relaxation, 3 runs (16 atoms): from 10 s (98 k-points, 6 steps) to 26 s (512 k-points, 5 steps) on 16 vCPUs (AMD EPYC), summing to 47 s.", "r²SCAN single point with band energies (16 atoms, 144 k-points, bands at 75 k-points): 16 s on 16 vCPUs (AMD EPYC).", "r²SCAN single point with density of states (16 atoms, 50 k-points, 400-point k-mesh for the density of states): 11 s on 16 vCPUs (AMD EPYC).", "r²SCAN+SOC single point with density of states (16 atoms, 50 k-points, 400-point k-mesh for the density of states): 35 s on 16 vCPUs (AMD EPYC).", "Together these used 36 vCPU-minutes."]}}